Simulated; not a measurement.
{"formula": "CuSbS", "space_group": "Pmn2_1", "property": "orbital make-up of the electronic states", "method": {"name": "r²SCAN, with Löwdin's projections of the states", "program": "our DFT code", "known_error": "In our tests on 61 crystals, our DFT code and VASP agreed within 0.05 eV on a centre and 1 point on a share nine times in ten, but another choice of orbitals often changes a share by 10 to 60% of itself, and typically moves a centre by 0.1 eV, or by 0.3 for an early metal's d and 0.7 for a metal's p."}, "notes": ["Our DFT code projects the states on free atoms' orbitals, made orthogonal by Löwdin's method, and our own script averages over energy, so counts and shares are approximate.", "A shell's centre is the mean energy of the middle 80% of its filled states, over all its element's atoms, and its marks are the means around their 10% and 90% points. Its count includes its share of the bonds, so a formally empty shell has one too.", "Energies are from the Fermi level, and states are counted down to −12 eV, or −17 for Sb 5s, Sb 5p and S 3p. A shell may have gaps between its marks, so its centre is a mean and needn't be a level. Weight in a distant band can pull a mark far out, and the centre too.", "Densities of states are of both spins, and are converged to about 5%, except beside narrow peaks and in dips. Those at the Fermi level are averaged over about 0.1 eV, so beside a steep edge they take in its tail.", "The rest of the states lies in shells that aren't named, such as most elements' outer s, or in no orbital, as between the atoms. Most metals' empty p shells aren't projected on, so their neighbours' counts and shares take in part of that weight.", "These states are calculated without spin–orbit coupling, which would split Sb 5p."], "caution": "The crystal's structure or ground state is in some doubt; see the notes after the results.", "values": {"filled_shells": {"Cu 3d": {"electrons_per_atom": 9.6, "centre_eV": -3.33, "lower_mark_eV": -4.6, "upper_mark_eV": -2.0}, "Sb 5s": {"electrons_per_atom": 1.8, "centre_eV": -9.27, "lower_mark_eV": -12.3, "upper_mark_eV": -3.1}, "Sb 5p": {"electrons_per_atom": 3.1, "centre_eV": -3.78, "lower_mark_eV": null, "upper_mark_eV": -0.8}, "S 3p": {"electrons_per_atom": 4.7, "centre_eV": -4.12, "lower_mark_eV": -6.7, "upper_mark_eV": -1.3}}, "states_at_the_fermi_level_per_eV_per_atom": 0.35, "mean_states_per_eV_per_atom_in_ranges_from_the_fermi_level": {"−1.5 to 0 eV": 0.43, "−0.3 to 0 eV": 0.28, "0 to 0.3 eV": 0.44, "0 to 1.5 eV": 0.36}, "shares_at_the_fermi_level_percent": {"Sb 5p": 56, "Cu 3d": 17, "S 3p": 16, "Sb 5s": 3, "the rest": 8}, "states_at_the_fermi_level_per_eV_per_atom_of_its_element": {"Cu 3d": 0.18, "Sb 5s": 0.027, "Sb 5p": 0.58, "S 3p": 0.16}}, "structure": {"cell": {"a": 3.663, "b": 5.183, "c": 6.215}, "sites": [["Cu", "2a", 0, 0.1975, 0], ["Sb", "2a", 0, 0.447, 0.3796], ["S", "2a", 0, 0.0665, 0.621]], "relaxed_in": "r²SCAN", "starting_structure": "a calculated one from the Alexandria database"}, "ground_state": {"method": "r²SCAN", "program": "our DFT code", "energy_above_hull_meV_per_atom": 105, "magnetic_order": "none"}, "notes_on_the_results": {"notes": ["Part of Sb 5p lies far down, among the s bands, which pull its lower mark down to −8.3 eV, so that isn't given as a value.", "Within 1.5 eV of the Fermi level the density of states, per eV and atom and averaged over about 0.1 eV, is highest (0.72) at −1.05 eV. Within 1.5 eV of the Fermi level it is lowest (0.24) at −0.40 eV.", "The remaining notes are on the crystal's structure and ground state.", "Another structure of this formula, one built by analogy in space group Pnma, lies 66 meV per atom below the crystal."]}, "run_times": {"this_property": ["Our DFT code, r²SCAN single point with density of states (6 atoms, 420 k-points, 2,574-point k-mesh for the density of states): 23 s on 16 vCPUs (AMD EPYC)."]}}